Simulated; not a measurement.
{"material": "amorphous As₁₃Ge₁₀Se₅₃.₁Te₂₃.₉", "family": "chalcogenide glasses", "design": {"Ge": 10, "As": 13, "Sb": 0, "Si": 0, "Ga": 0, "chalcogens": {"Se": 69, "Te": 31}}, "nominal_atomic_percent": {"As": 13, "Ge": 10, "Se": 53.13, "Te": 23.87}, "method": "A learned potential (a NEP fitted to r²SCAN-D3) cooled 16 melts of about 400 atoms from 1400 K at 0.5 K/ps in LAMMPS. The melts were cooled under 0.1 GPa, which was then released. The densities and neighbours are the potential's, at 300 K, over the 16 that stayed amorphous. The mean coordination counts an atom's neighbours, which lie within 1.18 times the sum of the covalent radii. The neighbours are counted in the same way. The rest are means over small cells, which the potential quenched faster. r²SCAN-D3 in the DFT code relaxed the atoms without spin, in a cell whose volume the potential had set, and HSE06 was run on the result. A gap lies between a cell's highest filled and lowest empty levels at Γ. The gap without tail states leaves about four orbitals per hundred atoms out of each band. The formation energy is from the elements' crystals, with no correction. The quench is many orders of magnitude faster than any real melt's, and the glass has no hydrogen or pores, so a deposited film may be denser or lighter. This composition may crystallise or unmix when it is really melted. In tests r²SCAN-D3 lowered the potential's resting cells by 20 to 75 meV/atom, so the potential's structures are approximate.", "check_against_measurements": {"summary": "This method's density was compared with 44 bulk chalcogenide glasses. It was 5% low on average and 12% low at worst, and a change between any two was off by 4.4% (root mean square). Between like glasses of one series it did no better than keeping the volume of an atom constant. The error follows the composition, for a reason that is unchecked. Ge–As–Se glasses with at most 25% Ge and at least 60% Se were 6 to 10% too light and GeS₂ 12%, while selenides with 33 to 40% Ge were within 2%, glasses with Ga within about 3%, and tellurides 0 to 5% too light. The number density is the same quantity over the known mean mass, so it has the same errors. No deposited film was compared, and nor was any gap, formation energy or coordination number.", "properties": {"density": {"bar": "met", "least_change_taken_as_resolved": "13%"}, "number density": {"bar": "met", "least_change_taken_as_resolved": "13%"}}}, "density_g_per_cm3": {"mean": 4.545, "standard_error": 0.007}, "atoms_per_nm3": {"mean": 30.613, "standard_error": 0.044}, "mean_coordination": {"mean": 2.355, "standard_error": 0.003}, "formation_energy_ev_per_atom": {"mean": -0.031, "standard_error": 0.003}, "r2scan_gap_ev": {"mean": 0.713, "standard_error": 0.191}, "r2scan_gap_without_tail_states_ev": {"mean": 1.443, "standard_error": 0.029}, "hse06_gap_ev": {"mean": 1.04, "standard_error": 0.265}, "hse06_gap_without_tail_states_ev": {"mean": 1.918, "standard_error": 0.026}, "each_glass_density_g_per_cm3": [4.52, 4.549, 4.538, 4.549, 4.533, 4.57, 4.526, 4.496, 4.582, 4.537, 4.546, 4.531, 4.522, 4.597, 4.578, 4.552], "neighbours": {"As": {"As": {"number": 0.034, "distance_angstrom": 2.524}, "Ge": {"number": 0.014, "distance_angstrom": 2.504}, "Se": {"number": 2.685, "distance_angstrom": 2.436}, "Te": {"number": 0.272, "distance_angstrom": 2.679}}, "Ge": {"As": {"number": 0.019, "distance_angstrom": 2.504}, "Se": {"number": 3.795, "distance_angstrom": 2.387}, "Te": {"number": 0.184, "distance_angstrom": 2.608}}, "Se": {"As": {"number": 0.657, "distance_angstrom": 2.436}, "Ge": {"number": 0.715, "distance_angstrom": 2.387}, "Se": {"number": 0.184, "distance_angstrom": 2.374}, "Te": {"number": 0.45, "distance_angstrom": 2.585}}, "Te": {"As": {"number": 0.148, "distance_angstrom": 2.679}, "Ge": {"number": 0.077, "distance_angstrom": 2.608}, "Se": {"number": 1.001, "distance_angstrom": 2.585}, "Te": {"number": 0.866, "distance_angstrom": 2.822}}}, "small_cells": {"asked": 6, "relaxed": 6, "with_hse06": 6, "whose_relaxation_ended_early": 0, "with_crystalline_order": 0}, "run_times": ["a learned potential's quench at 0.5 K/ps in LAMMPS, 4 melts to a run, 4 runs (399 to 401 atoms): 5,979 to 6,722 s each on 4 vCPUs (AMD EPYC).", "a learned potential's quench of 6 small cells in LAMMPS (79 atoms): 229 s on 4 vCPUs (AMD EPYC).", "r²SCAN-D3 relaxation, 6 runs (79 to 82 atoms): 330 to 1,426 s each on 16 vCPUs (AMD EPYC, Intel Xeon).", "r²SCAN-D3 single point, 6 runs (79 to 82 atoms): 12 to 28 s each on 16 vCPUs (AMD EPYC, Intel Xeon).", "HSE06 single point, 6 runs (79 to 82 atoms): 35 to 111 s each on 16 vCPUs (AMD EPYC, Intel Xeon)."]}